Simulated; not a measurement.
{"formula": "Zr3RuN", "space_group": "Cmcm", "property": "optical response and colour of a metal", "method": {"name": "r²SCAN", "program": "dft", "known_error": "In our tests on 21 metals, its reflectance near 633 nm missed the measured one by 4 percentage points in the median, but by 19 to 28 in copper, TiN and AuAl₂, and in an earlier test by 38 in VN."}, "notes": ["The spectrum is that of independent particles, without local fields or spin–orbit coupling. The free electrons' damping isn't calculated, but taken as 0.1 eV. The transitions between bands are smeared by 0.1 eV, and their lifetimes, which would smooth peaks and dips, are left out.", "A reflectance is a flat surface's at normal incidence, and the colour is that of its mirror reflection in daylight. They and ε are means over polarisations. The film is free-standing and has that mean ε, and the sunlight is AM1.5G. The sphere is far smaller than the wavelength, and a value for a range is a mean over photon energy.", "The lowest plasmon is taken as the first energy at which ε₁ rises through zero with an ε₂ under 2, or under 5 if that zero is sharp. The strongest peak of energy loss can lie far higher. Over 8 eV ε₁ often grazes zero, so the plasmon can be many eV wide, and another zero could have counted. Its energy hasn't been tested against measurement."], "values": {"unscreened_plasma_energy_of_free_electrons_eV": 2.67, "least_unscreened_plasma_energy_over_polarisations_eV": 1.73, "polarisation_of_plasmon_and_onset": "along a", "lowest_plasmon_eV": 13.97, "interband_onset_eV": null, "reflectance_percent": {"450 nm": 50, "550 nm": 50, "633 nm": 54, "650 nm": 54}, "permittivity_at_633_nm": {"ε1": 0.4, "ε2": 21}, "interband_ε2": {"0.5 eV": 70, "0.75 eV": 42, "1 eV": 35, "1.25 eV": 29, "1.5 eV": 27, "2 eV": 20, "3 eV": 15, "5 eV": 10}, "colour_CIELAB": {"L*": 76, "a*": 2, "b*": 1, "C*": 2}, "sunlight_absorbed_by_an_opaque_piece_percent": 44, "daylight_through_a_10_nm_film_percent": 25, "width_of_hyperbolic_range_eV": 0.0, "absorption_of_a_small_sphere_in_water_um2_per_um3": {"400 to 700 nm": 14, "700 to 1350 nm": 4.9}, "mean_interband_ε2_from_800_to_2500_nm": 38}, "structure": {"cell": {"a": 3.296, "b": 11.6, "c": 8.784}, "sites": [["Zr", "4c", 0, 0.0572, 0.25], ["Zr", "8f", 0, 0.3691, 0.0587], ["Ru", "4c", 0, 0.744, 0.25], ["N", "4a", 0, 0, 0]], "relaxed_in": "r²SCAN", "starting_structure": "a calculated one from the Alexandria database"}, "ground_state": {"method": "r²SCAN", "program": "dft", "energy_above_hull_meV_per_atom": 57, "magnetic_order": "none"}, "notes_on_the_results": {"notes": ["The free electrons' plasma energy is 2.67 eV (3.5 along a, 1.7 along b and 2.5 along c). The plasmon is given for light polarised along a, where the crystal conducts best. That polarisation's ε₁ first rises through zero at 0.71 eV, but with an ε₂ of 51 that is too damped to count as a plasmon. The lowest zero that is sharp, or has little loss, is the plasmon at 13.97 eV.", "For light polarised along a, the ε₂ of the transitions between bands is already over 1 at 0.3 eV, the lowest energy that is looked at, so no onset is given. A clear window, in which it stays under 1 just above the plasmon, is looked for only where the plasmon lies under 5 eV.", "At 633 nm, by axis, ε is −4.5 + 27i along a, 3.6 + 20i along b and 2.1 + 16i along c. Depending on the polarisation, it reflects 62% along a, 51% along b and 48% along c, a contrast of 14 points.", "The absorption of a small sphere of it in water has no strong, clear peak between 0.5 and 5 eV, but rises to 48 μm² per μm³ by 5 eV. The sphere's plasmon needs ε₁ near −3.5 and a small ε₂.", "From 1.73 eV to 3.74 eV, ε₁ is negative for one polarisation and positive for another, and that is the widest of several such stretches. But to count as hyperbolic it has to be larger in size than ε₂ in both, and no such range is 0.05 eV wide. Within that stretch it comes nearest at 2.08 eV, where ε is −5.3 + 22i along a, 4.1 + 18i along b and 3.6 + 15i along c."]}, "run_times": {"this_property": ["r²SCAN single point with independent-particle optics (10 atoms, 432 k-points, 216-point k-mesh for the optics, 149 bands, k·p interpolation between the k-points): 1.8 min on 4 vCPUs (AMD EPYC)."]}}